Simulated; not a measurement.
{"formula": "C28H40NiO2P2", "space_group": "P-1", "property": "electric field gradients and quadrupole couplings", "method": {"name": "r²SCAN+rVV10", "program": "our DFT code", "known_error": "In our tests on 74 crystals, 83 quadrupole couplings of various elements lay typically 10% from the measured ones, and within 25% four times in five, though small ones can be far off."}, "notes": ["The gradients are for atoms at rest. Vzz is the tensor's principal value of largest size. A coupling is the size of eQVzz/h, for the isotope's tabulated quadrupole moment Q (Stone, IAEA, INDC(NDS)-0833, 2021). A site's number counts its element's sites in the structure's order.", "The gradient at Ni is less sure than the known error says. In our repeats of gradients over 0.3 × 10²¹ V/m² that passed our other checks, our DFT code's and VASP's sizes differed by over a quarter at 17 of 48 sites of Ni and 12 of 44 of Ir, against 4% of all others.", "Our tests had no ²H. Where water or a CH₃, NH₃ or NH₄ group turns, a measured coupling is an average, and can be far smaller.", "The remaining notes are on the crystal's structure and ground state.", "In a crystal of molecules, the gap in r²SCAN+rVV10 was typically 35 to 45% narrower than by G₀W₀ in our tests."], "caution": "Some of these results are doubtful; see the notes after them.", "values": {"sites": {"Ni": {"Vzz_1e21_V_per_m2": 12.5, "asymmetry": 0.7, "isotope": "61Ni", "quadrupole_coupling_size_MHz": 49.1, "highest_NQR_line_MHz": 26.5}, "H1": {"Vzz_1e21_V_per_m2": 2.76, "asymmetry": 0.03, "isotope": "2H", "quadrupole_coupling_size_MHz": 0.191, "highest_NQR_line_MHz": 0.144}, "H2": {"Vzz_1e21_V_per_m2": 2.71, "asymmetry": 0.01, "isotope": "2H", "quadrupole_coupling_size_MHz": 0.187, "highest_NQR_line_MHz": 0.141}, "H3": {"Vzz_1e21_V_per_m2": 3.03, "asymmetry": 0.11, "isotope": "2H", "quadrupole_coupling_size_MHz": 0.209, "highest_NQR_line_MHz": 0.162}, "H4": {"Vzz_1e21_V_per_m2": 2.9, "asymmetry": 0.05, "isotope": "2H", "quadrupole_coupling_size_MHz": 0.2, "highest_NQR_line_MHz": 0.153}, "H5": {"Vzz_1e21_V_per_m2": 2.77, "asymmetry": 0.03, "isotope": "2H", "quadrupole_coupling_size_MHz": 0.191, "highest_NQR_line_MHz": 0.145}, "H6": {"Vzz_1e21_V_per_m2": 2.76, "asymmetry": 0.03, "isotope": "2H", "quadrupole_coupling_size_MHz": 0.191, "highest_NQR_line_MHz": 0.144}, "H7": {"Vzz_1e21_V_per_m2": 2.74, "asymmetry": 0.01, "isotope": "2H", "quadrupole_coupling_size_MHz": 0.189, "highest_NQR_line_MHz": 0.143}, "H8": {"Vzz_1e21_V_per_m2": 2.78, "asymmetry": 0.03, "isotope": "2H", "quadrupole_coupling_size_MHz": 0.192, "highest_NQR_line_MHz": 0.145}, "H9": {"Vzz_1e21_V_per_m2": 2.89, "asymmetry": 0.07, "isotope": "2H", "quadrupole_coupling_size_MHz": 0.2, "highest_NQR_line_MHz": 0.153}, "H10": {"Vzz_1e21_V_per_m2": 2.81, "asymmetry": 0.03, "isotope": "2H", "quadrupole_coupling_size_MHz": 0.195, "highest_NQR_line_MHz": 0.147}, "H11": {"Vzz_1e21_V_per_m2": 2.83, "asymmetry": 0.03, "isotope": "2H", "quadrupole_coupling_size_MHz": 0.196, "highest_NQR_line_MHz": 0.148}, "H12": {"Vzz_1e21_V_per_m2": 2.8, "asymmetry": 0.03, "isotope": "2H", "quadrupole_coupling_size_MHz": 0.194, "highest_NQR_line_MHz": 0.147}, "H13": {"Vzz_1e21_V_per_m2": 2.8, "asymmetry": 0.03, "isotope": "2H", "quadrupole_coupling_size_MHz": 0.193, "highest_NQR_line_MHz": 0.146}, "H14": {"Vzz_1e21_V_per_m2": 2.72, "asymmetry": 0.02, "isotope": "2H", "quadrupole_coupling_size_MHz": 0.188, "highest_NQR_line_MHz": 0.142}, "H15": {"Vzz_1e21_V_per_m2": 2.89, "asymmetry": 0.05, "isotope": "2H", "quadrupole_coupling_size_MHz": 0.2, "highest_NQR_line_MHz": 0.152}, "H16": {"Vzz_1e21_V_per_m2": 2.77, "asymmetry": 0.03, "isotope": "2H", "quadrupole_coupling_size_MHz": 0.191, "highest_NQR_line_MHz": 0.145}, "H17": {"Vzz_1e21_V_per_m2": 2.88, "asymmetry": 0.06, "isotope": "2H", "quadrupole_coupling_size_MHz": 0.199, "highest_NQR_line_MHz": 0.152}, "H18": {"Vzz_1e21_V_per_m2": 2.75, "asymmetry": 0.03, "isotope": "2H", "quadrupole_coupling_size_MHz": 0.19, "highest_NQR_line_MHz": 0.144}, "H19": {"Vzz_1e21_V_per_m2": 2.78, "asymmetry": 0.03, "isotope": "2H", "quadrupole_coupling_size_MHz": 0.192, "highest_NQR_line_MHz": 0.146}, "H20": {"Vzz_1e21_V_per_m2": 2.88, "asymmetry": 0.06, "isotope": "2H", "quadrupole_coupling_size_MHz": 0.199, "highest_NQR_line_MHz": 0.152}, "C1": {"Vzz_1e21_V_per_m2": 0.86, "asymmetry": 0.67}, "C2": {"Vzz_1e21_V_per_m2": -0.46, "asymmetry": 0.87}, "C3": {"Vzz_1e21_V_per_m2": 0.7, "asymmetry": 0.08}, "C4": {"Vzz_1e21_V_per_m2": -3.17, "asymmetry": 0.89}, "C5": {"Vzz_1e21_V_per_m2": 3.14, "asymmetry": 0.08}, "C6": {"Vzz_1e21_V_per_m2": 2.65, "asymmetry": 0.35}, "C7": {"Vzz_1e21_V_per_m2": 0.47, "asymmetry": 0.64}, "C8": {"Vzz_1e21_V_per_m2": 0.8, "asymmetry": 0.4}, "C9": {"Vzz_1e21_V_per_m2": 2.98, "asymmetry": 0.13}, "C10": {"Vzz_1e21_V_per_m2": 2.88, "asymmetry": 0.15}, "C11": {"Vzz_1e21_V_per_m2": 0.77, "asymmetry": 0.3}, "C12": {"Vzz_1e21_V_per_m2": 0.94, "asymmetry": 0.21}, "C13": {"Vzz_1e21_V_per_m2": 3.02, "asymmetry": 0.15}, "C14": {"Vzz_1e21_V_per_m2": 2.89, "asymmetry": 0.16}, "P": {"Vzz_1e21_V_per_m2": -7.11, "asymmetry": 0.1}, "O": {"Vzz_1e21_V_per_m2": 12.7, "asymmetry": 0.24, "Vzz_axis": "at 14° to its shortest bond (to C)", "isotope": "17O", "quadrupole_coupling_size_MHz": 7.85, "highest_NQR_line_MHz": 2.33}}}, "structure": {"cell": {"a": 8.273, "b": 9.81, "c": 10.021, "alpha": 62.69, "beta": 66.18, "gamma": 81.35}, "sites": [["Ni", "1a", 0, 0, 0], ["H", "2i", 0.0138, 0.2806, 0.3227], ["H", "2i", 0.0095, 0.9908, 0.6327], ["H", "2i", 0.0989, 0.5759, 1.0125], ["H", "2i", 0.0941, 0.6804, 0.4091], ["H", "2i", 0.1895, 0.6817, 0.7046], ["H", "2i", 0.1852, 0.8118, 0.5128], ["H", "2i", 0.2449, 0.3309, 0.0317], ["H", "2i", 0.2529, 0.0829, 0.6535], ["H", "2i", 0.2452, 0.4993, 0.5876], ["H", "2i", 0.2711, 0.1084, 0.2725], ["H", "2i", 0.2945, 0.3056, 0.7797], ["H", "2i", 0.3438, 1.0161, 0.5021], ["H", "2i", 0.3507, 0.9025, 0.6967], ["H", "2i", 0.3234, -0.0113, 0.1722], ["H", "2i", 0.3529, 0.4959, 0.0667], ["H", "2i", 0.3666, 0.1177, 0.8656], ["H", "2i", 0.4562, 0.319, 0.5022], ["H", "2i", 0.474, 0.1382, 0.1059], ["H", "2i", 0.4906, 0.2775, 0.8185], ["H", "2i", 0.5084, 0.3171, 0.2407], ["C", "2i", 0.0816, 0.686, 0.0162], ["C", "2i", 0.0924, 0.9043, 0.6885], ["C", "2i", 0.1132, 0.7715, 0.6439], ["C", "2i", 0.1265, 0.7129, 0.12], ["C", "2i", 0.1846, 0.6, 0.3741], ["C", "2i", 0.2127, 0.5993, 0.2273], ["C", "2i", 0.2507, 0.217, 0.0348], ["C", "2i", 0.2704, 0.9814, 0.6318], ["C", "2i", 0.2699, 0.4983, 0.4732], ["C", "2i", 0.3281, 0.4949, 0.1819], ["C", "2i", 0.3335, 0.1063, 0.1544], ["C", "2i", 0.3573, 0.2309, 0.8639], ["C", "2i", 0.3871, 0.3963, 0.426], ["C", "2i", 0.4158, 0.3948, 0.2798], ["P", "2i", 0.0222, 0.1566, 0.0916], ["O", "2i", 0.0967, 0.8425, 0.1331]], "relaxed_in": "r²SCAN+rVV10", "starting_structure": "a measured one from the Crystallography Open Database"}, "ground_state": {"method": "r²SCAN+rVV10", "program": "our DFT code", "energy_above_hull_meV_per_atom": 136, "magnetic_order": "none"}, "notes_on_the_results": {"notes": ["By Löwdin's projections, O's p orbital along the axis of Vzz holds 1.40 electrons, and the two across it 1.73 each on average. These counts move charge from anions to cations, so they compare only between sites with like neighbours, and to about 0.03 electron. In our tests such counts followed large changes of a gradient, but not always those of about 10%.", "Where the asymmetry is near 1, Vzz's sign and axis say little.", "The remaining notes are on the crystal's structure and ground state.", "Its volume ends 6% smaller than in the measured structure from which it began. The calculation leaves out thermal and zero-point expansion."]}, "run_times": {"this_property": ["Our DFT code, r²SCAN+rVV10 single point with electric field gradients (73 atoms, 80 k-points): 57 s on 16 vCPUs (Intel Xeon).", "Our DFT code, r²SCAN+rVV10 single point (73 atoms, 80 k-points): 80 s on 16 vCPUs (Intel Xeon).", "Together these used 37 vCPU-minutes."]}}